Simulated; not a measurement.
{"formula": "CsNaCoBr4", "space_group": "P2_1/m", "property": "magnetic ground state among collinear orders", "method": {"name": "r²SCAN+U+rVV10 (U = 2.3 eV on Co)", "program": "dft", "known_error": "On oxides and halides with a U in our tests, it told rightly whether a magnet has a net moment or is an antiferromagnet in 158 of 184, missed measured ordered moments by 0.3 μB on average, and gave an order to 10 of 11 that really have none. Its competing phases and elements may have used any of our builds. Put on one zero, their energies agreed within 0.13 meV per atom in nine of ten, but about one magnetic run in fifty ended in another state."}, "notes": ["The moments are spins alone, and a site's is that within a sphere whose radius is about 0.4 of its atom's shortest bond.", "A label such as Br1 counts that element's sites, in the structure's order.", "In our tests on five chlorides and bromides, the gap in r²SCAN with a U was up to 1.5 eV too narrow."], "caution": "Some of these results are doubtful; see the notes after them.", "structure": {"cell": {"a": 6.792, "b": 7.395, "c": 9.618, "beta": 109.51}, "sites": [["Cs", "2e", 0.2498, 0.25, 0.4368], ["Na", "2e", 0.2835, 0.25, 0.9511], ["Co", "2e", 0.7063, 0.25, 0.8232], ["Br", "2e", 0.8801, 0.25, 0.6409], ["Br", "2e", 0.9483, 0.25, 0.0687], ["Br", "4f", 0.4713, -0.0047, 0.7854]], "relaxed_in": "r²SCAN+U+rVV10 (U = 2.3 eV on Co)", "starting_structure": "a calculated one from the Alexandria database"}, "values": {"magnetic_order": "antiferromagnetic", "kind_of_order_is_decided_in_this_method": true, "net_moment_μB_per_formula_unit": 0.0, "site_moments_μB": {"Co": [2.58, -2.58], "Br1": [0.04, -0.04], "Br2": [0.04, -0.04], "Br3": [0.04, -0.04]}, "list_of_orders": [{"order": "the ground state's order (spins opposed in half of the Co–Co pairs at 5.67 Å, half at 6.28 Å, all at 6.79 Å and half at 6.97 Å)", "energy_meV_per_magnetic_atom": -1.3}, {"order": "spins opposed in half of the Co–Co pairs at 5.67 Å, half at 6.28 Å, none at 6.79 Å and half at 6.97 Å", "energy_meV_per_magnetic_atom": -1.2}, {"order": "spins opposed in all of the Co–Co pairs at 5.67 Å, all at 6.28 Å, none at 6.79 Å and all at 6.97 Å", "energy_meV_per_magnetic_atom": -0.6}, {"order": "spins opposed in all of the Co–Co pairs at 5.67 Å, none at 6.28 Å, all at 6.79 Å and all at 6.97 Å", "energy_meV_per_magnetic_atom": -0.5}, {"order": "parallel spins", "energy_meV_per_magnetic_atom": 0}]}, "ground_state": {"method": "r²SCAN+U+rVV10", "program": "dft", "energy_above_hull_meV_per_atom": 36}, "notes_on_the_results": {"notes": ["By their coarse meshes of k-points, the list's energies can be several meV off.", "Spins are opposed in half of the Co–Co pairs at 5.67 Å and in half at 6.28 Å. The spins form alternating (110) layers, 4.8 Å apart.", "This is the lowest state found from 11 collinear starts. The list's distances and energies, per Co, are from rougher runs with fewer k-points, on the structure relaxed from parallel spins. With the full k-points, and relaxed only where that promised a gain, this state lies 1.3 meV per Co below parallel spins. Relaxing this order promised next to no gain, so its structure is the one to which the parallel start relaxed. The list leaves out further states, from −0.4 up.", "The electrons with a U may settle in several states, and this is the lowest that a search found in this cell."]}}